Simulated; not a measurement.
{"formula": "BaV2SbO8", "space_group": "P-3", "property": "magnetic ground state among collinear orders", "method": {"name": "r²SCAN+U (U = 1 eV on V)", "program": "dft", "known_error": "On oxides and halides with a U in our tests, it told rightly whether a magnet has a net moment or is an antiferromagnet in 158 of 184, missed measured ordered moments by 0.3 μB on average, and gave an order to 10 of 11 that really have none. Its competing phases and elements may have used any of our builds. Put on one zero, their energies agreed within 0.13 meV per atom in nine of ten, but about one magnetic run in fifty ended in another state."}, "notes": ["The moments are spins alone, and a site's is that within a sphere whose radius is about 0.4 of its atom's shortest bond.", "The values with spin–orbit coupling rest on a further run, with no atom moved and the spins started along c. All the others leave it out.", "Moments that are too large can reverse the polarisation's sign, as they do in iron."], "caution": "Some of these results are doubtful; see the notes after them.", "structure": {"cell": {"a": 5.353, "c": 7.458}, "sites": [["Ba", "1a", 0, 0, 0], ["V", "2d", "1/3", "2/3", 0.2627], ["Sb", "1b", 0, 0, 0.5], ["O", "2d", "1/3", "2/3", 0.0417], ["O", "6g", 0.0633, 0.3229, 0.3309]], "relaxed_in": "r²SCAN+U (U = 1 eV on V)", "starting_structure": "a calculated one from the Alexandria database"}, "values": {"magnetic_order": "ferromagnetic", "kind_of_order_is_decided_in_this_method": false, "net_moment_μB_per_formula_unit": 0.86, "magnetisation_T": 0.054, "site_moments_μB": {"V": 0.21, "Sb": 0.07}, "with_spin_orbit": {"sizes_of_spin_moments_μB": {"V": 0.21}, "net_spin_moment_μB_per_formula_unit": 0.85}, "without_it_on_the_same_k_points": {"sizes_of_spin_moments_μB": {"V": 0.21}, "net_spin_moment_μB_per_formula_unit": 0.85}, "list_of_orders": [{"order": "spins opposed in all of the V–V pairs at 4.99 Å", "energy_meV_per_magnetic_atom": -0.7}, {"order": "parallel spins", "energy_meV_per_magnetic_atom": 0}, {"order": "no moments", "energy_meV_per_magnetic_atom": 11.2}]}, "ground_state": {"method": "r²SCAN+U", "program": "dft", "energy_above_hull_meV_per_atom": 97}, "notes_on_the_results": {"notes": ["By their coarse meshes of k-points, the list's energies can be several meV off.", "The polarisation is averaged over about 0.1 eV, and is negative since it favours the minority spin.", "The magnetic order is undecided, since the lowest states are too close to rank with confidence. One of them has opposed spins and no net moment, and the values are for another.", "No state is clearly lower than this one, of those found from nine collinear starts. The list's distances and energies, per V, are from rougher runs with fewer k-points, on the structure relaxed from parallel spins. With the full k-points, and relaxed only where that promised a gain, the best other state lies 0.1 meV per V higher. One rougher run, whose opposed spins are slight within the atomic spheres, ended 3.1 meV per V above parallel spins, and isn't counted among the other states.", "The electrons with a U may settle in several states, and this is the lowest that a search found in this cell.", "The minority spin has a gap of 3.59 eV, with the Fermi level within 0.05 eV of its upper edge.", "The crystal comes out as a metal with its U, which suits insulators: a U favours moments, and an order of charges or orbitals that would open a gap can be missed."]}}